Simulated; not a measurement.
{"material": "Al₀.₆₈₇₅Ga₀.₃₁₂₅N/Al₀.₅Ga₀.₅N on GaN(0001)", "family": "junctions of wurtzite nitrides and oxides", "design": {"substrate": "GaN", "face": "0001", "first": "Al0.6875Ga0.3125N", "second": "Al0.5Ga0.5N"}, "junction": "Al₀.₆₈₇₅Ga₀.₃₁₂₅N/Al₀.₅Ga₀.₅N on GaN(0001)", "substrate": "GaN", "face": "0001", "method": "VASP. Each layer is strained to the substrate's lattice and relaxed in r²SCAN+rVV10. Its band edges are HSE06's, plus the shift that spin–orbit coupling gives the valence edge in r²SCAN. A superlattice of the two, relaxed in r²SCAN, lines them up. An alloy's conduction edge is the centre of its lowest unfolded valley.", "check_against_measurements": {"summary": "Against ten measured wurtzite junctions, all with GaN or ZnO as one side, changes in the barrier for holes were worse than predicting none. That comes from ScAlN on GaN, which missed a second-hand value (Jin et al., 2020, as quoted by Lonergan et al., 2026) by 0.79 eV. Our DFT code gives the same barrier within 0.01, and the cause is unchecked. Scandium was left out of these rules after that was seen. The other nine missed by 0.07 on average, where their measured barriers average only 0.11 and none is over 0.25, so they miss the bar too. Of four barriers for electrons, two came out at about half the measured value, and one at over twice it. Larger barriers are unchecked, and the gaps weren't scored.", "properties": {"barrier for electrons": {"bar": "missed, with only four measured junctions against the six needed, which were 0.18 eV off on barriers that average 0.33", "least_change_taken_as_resolved": "0.35 eV"}, "barrier for holes": {"bar": "missed, with an error in a change of 0.25 eV, or 0.09 without one junction with scandium, where predicting no change has 0.17 and the bar is half of that", "least_change_taken_as_resolved": "0.35 eV"}}, "failed": {"barrier for holes, counting one junction with scandium, which was then left out of the family": "an error in a change of 0.25 eV, against a bar of 0.09 and 0.17 for predicting no change"}}, "limits": "The atoms are at rest and the interfaces abrupt. Each layer is taken as coherent and uniform, whether or not it could be grown so. This method's gaps are mostly too small, by up to about 0.3 eV in cubic III–V compounds, 0.5 in cubic II–VI ones and 0.9 in ZnO, so it can close a narrow gap that is really open. On this polar face the layers' polarisation gives them fields. The barriers are the steps at the interfaces, without those. An alloy's small cell can split its top valence bands without any strain, which lifts its valence edge. The small cell also mixes the valleys, so the conduction edge can lie 0.3 eV above the cell's lowest level, and is then uncertain by about 0.1. The line-up is the mean over two cuts of the alloy's cell, of which the first is shown.", "definition": "A barrier is the step in energy that a carrier meets in passing from the first layer into the second, as the mean of the superlattice's two interfaces. For electrons it is the second layer's conduction edge less the first's, and for holes the first layer's valence edge less the second's.", "barriers_eV": {"HSE06": {"electrons": -0.246, "holes": -0.082}, "HSE06 with spin–orbit coupling": {"electrons": -0.246, "holes": -0.08}}, "alignment_as_calculated": "of type I, with both carriers in the second layer, though its smaller barrier is near enough to zero for the method's error to change the type", "fields_along_0001_in_the_superlattices_layers_MV_per_cm": [0.7, -1.5], "first_layer": {"material": "Al0.6875Ga0.3125N", "cell": "one special quasirandom structure of 32 atoms", "unstrained_a_by_Vegards_law_A": 3.127, "mean_strain_in_plane_percent": 1.76, "strain_along_growth_axis_percent": -0.78, "mean_tensile_stress_in_plane_GPa": 8.1, "mean_bond_lengths_A": {"Al–N": 1.91, "Ga–N": 1.959}, "band_gap_eV": {"HSE06": 4.448, "HSE06 with spin–orbit coupling": 4.447}, "HSE06_valleys_above_conduction_edge_eV": {"Γ": [0.0], "U": [1.41, 1.42, 1.42], "K": [1.91], "M": [2.0, 2.0, 2.01]}, "r2SCAN_splitting_of_top_two_valence_bands_by_strain_and_the_cells_low_symmetry_eV": 0.173, "structure_before_relaxing": {"cell_A": [[6.364, 0.0, 0.0], [-3.182, 5.511, 0.0], [0.0, 0.0, 9.967]], "symbols": ["Al", "N", "Al", "N", "Al", "N", "Ga", "N", "Al", "N", "Al", "N", "Al", "N", "Ga", "N", "Al", "N", "Ga", "N", "Al", "N", "Ga", "N", "Ga", "N", "Al", "N", "Al", "N", "Al", "N"], "positions_A": [[0.0, 1.837, 1.246], [0.0, 1.837, 3.115], [1.591, 0.919, 3.738], [1.591, 0.919, 0.623], [0.0, 1.837, 6.229], [0.0, 1.837, 8.098], [1.591, 0.919, 8.721], [1.591, 0.919, 5.607], [-1.591, 4.593, 1.246], [-1.591, 4.593, 3.115], [0.0, 3.674, 3.738], [0.0, 3.674, 0.623], [-1.591, 4.593, 6.229], [-1.591, 4.593, 8.098], [0.0, 3.674, 8.721], [0.0, 3.674, 5.607], [3.182, 1.837, 1.246], [3.182, 1.837, 3.115], [4.773, 0.919, 3.738], [4.773, 0.919, 0.623], [3.182, 1.837, 6.229], [3.182, 1.837, 8.098], [4.773, 0.919, 8.721], [4.773, 0.919, 5.607], [1.591, 4.593, 1.246], [1.591, 4.593, 3.115], [3.182, 3.674, 3.738], [3.182, 3.674, 0.623], [1.591, 4.593, 6.229], [1.591, 4.593, 8.098], [3.182, 3.674, 8.721], [3.182, 3.674, 5.607]]}, "structure_after_relaxing": {"cell_A": [[6.364, 0.0, 0.0], [-3.182, 5.511, 0.0], [0.0, 0.0, 9.993]], "symbols": ["Al", "N", "Al", "N", "Al", "N", "Ga", "N", "Al", "N", "Al", "N", "Al", "N", "Ga", "N", "Al", "N", "Ga", "N", "Al", "N", "Ga", "N", "Ga", "N", "Al", "N", "Al", "N", "Al", "N"], "positions_A": [[0.004, 1.838, 1.248], [0.035, 1.859, 3.147], [1.593, 0.918, 3.724], [1.591, 0.915, 0.702], [0.007, 1.839, 6.196], [0.006, 1.837, 8.085], [1.591, 0.915, 8.723], [1.594, 0.917, 5.628], [-1.595, 4.59, 1.248], [-1.594, 4.591, 3.158], [-0.006, 3.674, 3.734], [-0.038, 3.655, 0.682], [-1.594, 4.593, 6.197], [-1.627, 4.575, 8.096], [-0.005, 3.675, 8.713], [-0.002, 3.676, 5.637], [3.179, 1.844, 1.236], [3.146, 1.863, 3.136], [4.77, 0.925, 3.737], [4.774, 0.959, 0.686], [3.175, 1.842, 6.21], [3.176, 1.878, 8.107], [4.773, 0.921, 8.711], [4.77, 0.919, 5.693], [1.598, 4.586, 1.238], [1.593, 4.552, 3.193], [3.187, 3.672, 3.738], [3.223, 3.655, 0.626], [1.593, 4.585, 6.208], [1.626, 4.57, 8.112], [3.186, 3.674, 8.714], [3.184, 3.672, 5.634]]}}, "second_layer": {"material": "Al0.5Ga0.5N", "cell": "one special quasirandom structure of 32 atoms", "unstrained_a_by_Vegards_law_A": 3.142, "mean_strain_in_plane_percent": 1.27, "strain_along_growth_axis_percent": -0.5, "mean_tensile_stress_in_plane_GPa": 6.0, "mean_bond_lengths_A": {"Al–N": 1.906, "Ga–N": 1.957}, "band_gap_eV": {"HSE06": 4.12, "HSE06 with spin–orbit coupling": 4.121}, "HSE06_valleys_above_conduction_edge_eV": {"Γ": [0.0], "U": [1.61, 1.62, 1.62], "K": [2.23], "M": [2.25, 2.27, 2.3]}, "r2SCAN_splitting_of_top_two_valence_bands_by_strain_and_the_cells_low_symmetry_eV": 0.084, "structure_before_relaxing": {"cell_A": [[6.364, 0.0, 0.0], [-3.182, 5.511, 0.0], [0.0, 0.0, 10.075]], "symbols": ["Al", "N", "Al", "N", "Ga", "N", "Ga", "N", "Al", "N", "Al", "N", "Ga", "N", "Ga", "N", "Al", "N", "Ga", "N", "Al", "N", "Ga", "N", "Ga", "N", "Al", "N", "Ga", "N", "Al", "N"], "positions_A": [[0.0, 1.837, 1.259], [0.0, 1.837, 3.149], [1.591, 0.919, 3.778], [1.591, 0.919, 0.63], [0.0, 1.837, 6.297], [0.0, 1.837, 8.186], [1.591, 0.919, 8.816], [1.591, 0.919, 5.667], [-1.591, 4.593, 1.259], [-1.591, 4.593, 3.149], [0.0, 3.674, 3.778], [0.0, 3.674, 0.63], [-1.591, 4.593, 6.297], [-1.591, 4.593, 8.186], [0.0, 3.674, 8.816], [0.0, 3.674, 5.667], [3.182, 1.837, 1.259], [3.182, 1.837, 3.149], [4.773, 0.919, 3.778], [4.773, 0.919, 0.63], [3.182, 1.837, 6.297], [3.182, 1.837, 8.186], [4.773, 0.919, 8.816], [4.773, 0.919, 5.667], [1.591, 4.593, 1.259], [1.591, 4.593, 3.149], [3.182, 3.674, 3.778], [3.182, 3.674, 0.63], [1.591, 4.593, 6.297], [1.591, 4.593, 8.186], [3.182, 3.674, 8.816], [3.182, 3.674, 5.667]]}, "structure_after_relaxing": {"cell_A": [[6.364, 0.0, 0.0], [-3.182, 5.511, 0.0], [0.0, 0.0, 10.101]], "symbols": ["Al", "N", "Al", "N", "Ga", "N", "Ga", "N", "Al", "N", "Al", "N", "Ga", "N", "Ga", "N", "Al", "N", "Ga", "N", "Al", "N", "Ga", "N", "Ga", "N", "Al", "N", "Ga", "N", "Al", "N"], "positions_A": [[0.003, 1.836, 1.266], [0.034, 1.854, 3.161], [1.595, 0.919, 3.743], [1.593, 0.917, 0.713], [0.009, 1.838, 6.275], [0.005, 1.837, 8.224], [1.597, 0.92, 8.846], [1.63, 0.937, 5.647], [-1.597, 4.591, 1.264], [-1.597, 4.592, 3.171], [-0.006, 3.673, 3.743], [-0.037, 3.654, 0.701], [-1.593, 4.594, 6.276], [-1.627, 4.577, 8.237], [-0.005, 3.676, 8.846], [-0.002, 3.676, 5.636], [3.18, 1.844, 1.257], [3.146, 1.862, 3.148], [4.768, 0.926, 3.761], [4.771, 0.96, 0.695], [3.174, 1.842, 6.285], [3.175, 1.879, 8.19], [4.765, 0.925, 8.831], [4.736, 0.938, 5.715], [1.6, 4.587, 1.256], [1.596, 4.553, 3.208], [3.188, 3.669, 3.759], [3.223, 3.651, 0.635], [1.595, 4.584, 6.285], [1.625, 4.571, 8.251], [3.185, 3.668, 8.833], [3.185, 3.631, 5.653]]}}, "superlattice_before_relaxing": {"cell_A": [[6.364, 0.0, 0.0], [-3.182, 5.511, 0.0], [0.0, 0.0, 30.141]], "symbols": ["Al", "N", "Al", "N", "Al", "N", "Ga", "N", "Al", "N", "Al", "N", "Al", "N", "Ga", "N", "Al", "N", "Ga", "N", "Al", "N", "Ga", "N", "Ga", "N", "Al", "N", "Al", "N", "Al", "N", "Al", "N", "Al", "N", "Al", "N", "Al", "N", "Al", "N", "Ga", "N", "Ga", "N", "Al", "N", "Al", "N", "Al", "N", "Ga", "N", "Ga", "N", "Al", "N", "Al", "N", "Ga", "N", "Ga", "N", "Al", "N", "Ga", "N", "Al", "N", "Ga", "N", "Ga", "N", "Al", "N", "Ga", "N", "Al", "N", "Al", "N", "Al", "N", "Al", "N", "Al", "N", "Al", "N", "Ga", "N", "Ga", "N", "Al", "N"], "positions_A": [[0.004, 1.838, 1.248], [0.035, 1.859, 3.147], [1.593, 0.918, 3.724], [1.591, 0.915, 0.702], [0.007, 1.839, 6.196], [0.006, 1.837, 8.085], [1.591, 0.915, 8.723], [1.594, 0.917, 5.628], [-1.595, 4.59, 1.248], [-1.594, 4.591, 3.158], [-0.006, 3.674, 3.734], [-0.038, 3.655, 0.682], [-1.594, 4.593, 6.197], [-1.627, 4.575, 8.096], [-0.005, 3.675, 8.713], [-0.002, 3.676, 5.637], [3.179, 1.844, 1.236], [3.146, 1.863, 3.136], [4.77, 0.925, 3.737], [4.774, 0.959, 0.686], [3.175, 1.842, 6.21], [3.176, 1.878, 8.107], [4.773, 0.921, 8.711], [4.77, 0.919, 5.693], [1.598, 4.586, 1.238], [1.593, 4.552, 3.193], [3.187, 3.672, 3.738], [3.223, 3.655, 0.626], [1.593, 4.585, 6.208], [1.626, 4.57, 8.112], [3.186, 3.674, 8.714], [3.184, 3.672, 5.634], [0.004, 1.838, 11.241], [0.035, 1.859, 13.14], [1.593, 0.918, 13.717], [1.591, 0.915, 10.695], [-1.595, 4.59, 11.241], [-1.594, 4.591, 13.151], [-0.006, 3.674, 13.727], [-0.038, 3.655, 10.675], [3.179, 1.844, 11.229], [3.146, 1.863, 13.129], [4.77, 0.925, 13.73], [4.774, 0.959, 10.679], [1.598, 4.586, 11.231], [1.593, 4.552, 13.186], [3.187, 3.672, 13.731], [3.223, 3.655, 10.619], [0.003, 1.836, 16.255], [0.034, 1.854, 18.151], [1.595, 0.919, 18.733], [1.593, 0.917, 15.702], [0.009, 1.838, 21.265], [0.005, 1.837, 23.214], [1.597, 0.92, 23.835], [1.63, 0.937, 20.637], [-1.597, 4.591, 16.254], [-1.597, 4.592, 18.161], [-0.006, 3.673, 18.733], [-0.037, 3.654, 15.691], [-1.593, 4.594, 21.266], [-1.627, 4.577, 23.226], [-0.005, 3.676, 23.835], [-0.002, 3.676, 20.626], [3.18, 1.844, 16.247], [3.146, 1.862, 18.138], [4.768, 0.926, 18.751], [4.771, 0.96, 15.685], [3.174, 1.842, 21.275], [3.175, 1.879, 23.18], [4.765, 0.925, 23.821], [4.736, 0.938, 20.705], [1.6, 4.587, 16.246], [1.596, 4.553, 18.198], [3.188, 3.669, 18.749], [3.223, 3.651, 15.624], [1.595, 4.584, 21.275], [1.625, 4.571, 23.241], [3.185, 3.668, 23.823], [3.185, 3.631, 20.643], [0.003, 1.836, 26.356], [0.034, 1.854, 28.252], [1.595, 0.919, 28.834], [1.593, 0.917, 25.803], [-1.597, 4.591, 26.354], [-1.597, 4.592, 28.262], [-0.006, 3.673, 28.834], [-0.037, 3.654, 25.792], [3.18, 1.844, 26.348], [3.146, 1.862, 28.239], [4.768, 0.926, 28.852], [4.771, 0.96, 25.785], [1.6, 4.587, 26.347], [1.596, 4.553, 28.298], [3.188, 3.669, 28.85], [3.223, 3.651, 25.725]]}, "superlattice_after_relaxing": {"cell_A": [[6.364, 0.0, 0.0], [-3.182, 5.511, 0.0], [0.0, 0.0, 30.141]], "symbols": ["Al", "N", "Al", "N", "Al", "N", "Ga", "N", "Al", "N", "Al", "N", "Al", "N", "Ga", "N", "Al", "N", "Ga", "N", "Al", "N", "Ga", "N", "Ga", "N", "Al", "N", "Al", "N", "Al", "N", "Al", "N", "Al", "N", "Al", "N", "Al", "N", "Al", "N", "Ga", "N", "Ga", "N", "Al", "N", "Al", "N", "Al", "N", "Ga", "N", "Ga", "N", "Al", "N", "Al", "N", "Ga", "N", "Ga", "N", "Al", "N", "Ga", "N", "Al", "N", "Ga", "N", "Ga", "N", "Al", "N", "Ga", "N", "Al", "N", "Al", "N", "Al", "N", "Al", "N", "Al", "N", "Al", "N", "Ga", "N", "Ga", "N", "Al", "N"], "positions_A": [[0.009, 1.841, 1.222], [0.039, 1.861, 3.124], [1.591, 0.917, 3.713], [1.591, 0.916, 0.634], [0.006, 1.839, 6.193], [0.005, 1.837, 8.082], [1.592, 0.915, 8.724], [1.593, 0.917, 5.618], [-1.591, 4.594, 1.22], [-1.591, 4.594, 3.134], [-0.007, 3.674, 3.724], [-0.042, 3.652, 0.621], [-1.594, 4.592, 6.192], [-1.627, 4.575, 8.093], [-0.004, 3.675, 8.715], [-0.003, 3.675, 5.627], [3.171, 1.84, 1.223], [3.142, 1.86, 3.122], [4.771, 0.925, 3.722], [4.772, 0.961, 0.685], [3.175, 1.842, 6.203], [3.177, 1.878, 8.103], [4.772, 0.921, 8.713], [4.77, 0.92, 5.682], [1.589, 4.582, 1.221], [1.59, 4.55, 3.177], [3.188, 3.672, 3.719], [3.222, 3.652, 0.625], [1.594, 4.585, 6.201], [1.626, 4.569, 8.107], [3.186, 3.673, 8.716], [3.185, 3.672, 5.619], [0.006, 1.837, 11.249], [0.039, 1.858, 13.148], [1.592, 0.917, 13.738], [1.592, 0.916, 10.697], [-1.595, 4.591, 11.247], [-1.593, 4.594, 13.158], [-0.011, 3.671, 13.743], [-0.036, 3.655, 10.68], [3.179, 1.843, 11.24], [3.144, 1.861, 13.142], [4.773, 0.93, 13.748], [4.774, 0.958, 10.685], [1.598, 4.586, 11.248], [1.593, 4.552, 13.208], [3.192, 3.671, 13.748], [3.222, 3.654, 10.624], [0.01, 1.839, 16.243], [0.039, 1.857, 18.146], [1.595, 0.919, 18.733], [1.591, 0.916, 15.652], [0.008, 1.838, 21.266], [0.004, 1.837, 23.222], [1.598, 0.92, 23.839], [1.63, 0.937, 20.641], [-1.591, 4.595, 16.241], [-1.592, 4.595, 18.155], [-0.006, 3.673, 18.733], [-0.041, 3.652, 15.644], [-1.595, 4.593, 21.266], [-1.627, 4.576, 23.234], [-0.005, 3.676, 23.84], [-0.002, 3.676, 20.629], [3.172, 1.84, 16.24], [3.143, 1.859, 18.135], [4.769, 0.927, 18.742], [4.773, 0.961, 15.704], [3.175, 1.843, 21.275], [3.177, 1.88, 23.187], [4.765, 0.925, 23.83], [4.737, 0.939, 20.705], [1.592, 4.583, 16.24], [1.593, 4.552, 18.197], [3.188, 3.669, 18.738], [3.224, 3.652, 15.643], [1.596, 4.584, 21.273], [1.626, 4.571, 23.249], [3.186, 3.668, 23.833], [3.186, 3.631, 20.64], [0.005, 1.837, 26.368], [0.038, 1.857, 28.268], [1.591, 0.917, 28.86], [1.594, 0.917, 25.815], [-1.596, 4.592, 26.367], [-1.595, 4.594, 28.278], [-0.011, 3.671, 28.861], [-0.037, 3.655, 25.804], [3.178, 1.843, 26.366], [3.143, 1.861, 28.266], [4.772, 0.929, 28.87], [4.771, 0.96, 25.804], [1.598, 4.587, 26.365], [1.593, 4.552, 28.327], [3.192, 3.671, 28.871], [3.222, 3.65, 25.743]]}, "run_times": ["r²SCAN+rVV10 relaxation of a strained layer in VASP, 2 runs (32 atoms): 817 to 1,066 s each on 16 vCPUs (AMD EPYC, Intel Xeon).", "r²SCAN and HSE06 levels of a strained layer in VASP, 2 runs (32 atoms): 1,006 to 1,725 s each on 16 vCPUs (Intel Xeon).", "r²SCAN levels of a strained layer, without and with spin–orbit coupling, in VASP, 2 runs (32 atoms): 559 to 636 s each on 16 vCPUs (Intel Xeon).", "r²SCAN relaxation of the superlattice in VASP, 2 runs (96 atoms): 781 to 809 s each on 60 vCPUs (AMD EPYC, Intel Xeon)."]}